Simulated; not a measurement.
{"formula": "Ca3Cu6Ga5", "space_group": "Immm", "property": "electric field gradients and quadrupole couplings", "method": {"name": "r²SCAN", "program": "dft", "known_error": "In our tests on 74 crystals, 83 quadrupole couplings of various elements lay typically 10% from the measured ones, and within 25% four times in five, though small ones can be far off."}, "notes": ["The gradients are for atoms at rest. Vzz is the tensor's principal value of largest size. A coupling is the size of eQVzz/h, for the isotope's tabulated quadrupole moment Q (Stone, IAEA, INDC(NDS)-0833, 2021). A site's number counts its element's sites in the structure's order."], "caution": "Some of these results are doubtful; see the notes after them.", "values": {"sites": {"Ca1": {"Vzz_1e21_V_per_m2": 2.09, "asymmetry": 0.62, "isotope": "43Ca", "quadrupole_coupling_size_MHz": 2.07, "highest_NQR_line_MHz": 0.425}, "Ca2": {"Vzz_1e21_V_per_m2": -0.74, "asymmetry": 0.47, "isotope": "43Ca", "quadrupole_coupling_size_MHz": 0.729, "highest_NQR_line_MHz": 0.153}, "Cu1": {"Vzz_1e21_V_per_m2": 4.12, "asymmetry": 0.18, "Vzz_axis": "along b", "isotope": "63Cu", "quadrupole_coupling_size_MHz": 21.9, "highest_NQR_line_MHz": 11.0}, "Cu2": {"Vzz_1e21_V_per_m2": 3.92, "asymmetry": 0.84, "Vzz_axis": "at 65° to its shortest bond (to Ga)", "isotope": "63Cu", "quadrupole_coupling_size_MHz": 20.8, "highest_NQR_line_MHz": 11.6}, "Ga1": {"Vzz_1e21_V_per_m2": 5.08, "asymmetry": 0.13, "isotope": "69Ga", "quadrupole_coupling_size_MHz": 21.0, "highest_NQR_line_MHz": 10.5}, "Ga2": {"Vzz_1e21_V_per_m2": 6.11, "asymmetry": 0.22, "isotope": "69Ga", "quadrupole_coupling_size_MHz": 25.3, "highest_NQR_line_MHz": 12.7}}}, "structure": {"cell": {"a": 4.234, "b": 8.972, "c": 12.456}, "sites": [["Ca", "2a", 0, 0, 0], ["Ca", "4i", 0, 0, 0.3074], ["Cu", "4h", 0, 0.2039, 0.5], ["Cu", "8l", 0, 0.2796, 0.1189], ["Ga", "2d", 0.5, 0, 0.5], ["Ga", "8l", 0, 0.3442, 0.3274]], "relaxed_in": "r²SCAN", "starting_structure": "a calculated one from the Alexandria database"}, "ground_state": {"method": "r²SCAN", "program": "dft", "energy_above_hull_meV_per_atom": 16, "magnetic_order": "none"}, "notes_on_the_results": {"notes": ["By Löwdin's projections, Cu1's d orbitals hold 9.73 electrons, and dxy + dx²−y² − (dxz + dyz)/2 − dz² is −0.02, with z along the axis of Vzz; Cu2's d orbitals hold 9.71 electrons, and dxy + dx²−y² − (dxz + dyz)/2 − dz² is −0.02, with z along the axis of Vzz. These counts move charge from anions to cations, so they compare only between sites with like neighbours, and to about 0.03 electron. A positive imbalance makes Vzz more positive, but uneven p orbitals, which aren't counted, often outweigh it.", "At Ca1, Ca2, Ga1 and Ga2, a coarser mesh of k-points may change the gradient by up to a quarter, or by 0.04 × 10²¹ V/m² where it is small.", "Where the asymmetry is near 1, Vzz's sign and axis say little."]}, "run_times": {"this_property": ["r²SCAN single point with electric field gradients, 2 runs (14 atoms): 18 s (400 k-points) and 31 s (864 k-points) on 16 vCPUs (AMD EPYC).", "r²SCAN single point (14 atoms, 400 k-points): 24 s on 16 vCPUs (AMD EPYC).", "Together these used 19 vCPU-minutes."]}}